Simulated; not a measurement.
{"formula": "Ti2NbNi", "space_group": "P4/mmm", "property": "electric field gradients and quadrupole couplings", "method": {"name": "r²SCAN", "program": "our DFT code", "known_error": "In our tests on 74 crystals, 83 quadrupole couplings of various elements lay typically 10% from the measured ones, and within 25% four times in five, though small ones can be far off."}, "notes": ["The gradients are for atoms at rest. Vzz is the tensor's principal value of largest size. A coupling is the size of eQVzz/h, for the isotope's tabulated quadrupole moment Q (Stone, IAEA, INDC(NDS)-0833, 2021).", "The gradient at Ni is less sure than the known error says. In our repeats of gradients over 0.3 × 10²¹ V/m² that passed our other checks, our DFT code's and VASP's sizes differed by over a quarter at 17 of 48 sites of Ni and 12 of 44 of Ir, against 4% of all others."], "caution": "Some of these results are doubtful; see the notes after them.", "structure": {"cell": {"a": 3.097, "c": 6.394}, "sites": [["Ti", "2g", 0, 0, 0.2693], ["Nb", "1c", 0.5, 0.5, 0], ["Ni", "1d", 0.5, 0.5, 0.5]], "relaxed_in": "r²SCAN", "starting_structure": "a calculated one from the Alexandria database"}, "values": {"sites": {"Ti": {"Vzz_1e21_V_per_m2": 2.16, "asymmetry": 0.0, "isotope": "49Ti", "quadrupole_coupling_size_MHz": 12.9, "highest_NQR_line_MHz": 2.76}, "Nb": {"Vzz_1e21_V_per_m2": 3.82, "asymmetry": 0.0, "Vzz_axis": "along c", "isotope": "93Nb", "quadrupole_coupling_size_MHz": 29.5, "highest_NQR_line_MHz": 4.92}, "Ni": {"Vzz_1e21_V_per_m2": -3.01, "asymmetry": 0.0, "isotope": "61Ni", "quadrupole_coupling_size_MHz": 11.8, "highest_NQR_line_MHz": 5.9}}}, "ground_state": {"method": "r²SCAN", "program": "our DFT code", "energy_above_hull_meV_per_atom": 58, "magnetic_order": "none"}, "notes_on_the_results": {"notes": ["By Löwdin's projections, Nb's d orbitals hold 4.62 electrons, and dxy + dx²−y² − (dxz + dyz)/2 − dz² is −0.03, with z along the axis of Vzz. These counts move charge from anions to cations, so they compare only between sites with like neighbours, and to about 0.03 electron. A positive imbalance makes Vzz more positive, but uneven p orbitals, which aren't counted, often outweigh it.", "At Ti and Ni, a coarser mesh of k-points may change the gradient by up to a quarter, or by 0.04 × 10²¹ V/m² where it is small."]}, "run_times": {"this_property": ["Our DFT code, r²SCAN single point with electric field gradients (4 atoms, 15,552 k-points): 16 s on 16 vCPUs (AMD EPYC).", "Our DFT code, r²SCAN single point with electric field gradients (4 atoms, 6,084 k-points): 25 s on 4 vCPUs (AMD EPYC).", "Our DFT code, r²SCAN single point (4 atoms, 3,388 k-points): 21 s on 4 vCPUs (AMD EPYC).", "Together these used 7.3 vCPU-minutes."]}}